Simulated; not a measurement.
{"conductor": "Co (fcc)", "space_group": "Fm-3m (225)", "shape": "a free-standing (110) film", "atoms_in_the_bare_cut's_repeat": "Co6", "nominal_thickness_nm_at_PBEsol's_lattice": 0.73, "series": ["The (110) films of Co (fcc)", "Conductors' bare films of about 0.7 nm in thickness"], "about": "The ballistic conductance counts the channels that are open along the current, with the atoms at rest. It's the most that this perfect periodic structure could pass, with ideal contacts, and isn't a resistivity: a real line conducts far less once it's longer than a mean free path, and roughness can scatter its surface's states most.", "method": "Plane-wave PAW DFT in VASP, in PBEsol, r²SCAN and RPBE, at 450 eV, with the datasets Co, about 15 Å of vacuum and no dipole correction. The structure is PBEsol's, and in r²SCAN and RPBE it's scaled evenly to that method's own bulk volume, without being relaxed again. The self-consistent run, which gives the work function, has a Gaussian smearing of 0.06 eV, and k-points that span 60 Å or more. In its fixed potential we took the bands and their slopes at 2183 k-points in PBEsol, on a mesh that is 3 times as fine near the Fermi level. Our own script then continued each level linearly across its cell of that mesh, found the chemical potential at 300 K, and averaged the number of open channels over the electrons' energies. The bulk's values are calculated likewise, along the same direction. The nominal thickness is that of a layer that holds the conductor's atoms at the bulk's mean volume for an atom. The excess energy is at 0 K, over as much of the bulk crystal as its atoms make. 1 fΩ m² is 10⁻¹⁵ Ω m², and one quantum is 77.5 µS.", "structure_found_by": "It's a flat cut through the crystal. It keeps PBEsol's bulk lattice along its plane, in the shortest repeat. PBEsol relaxed all its atoms, both as cut and from a shaken start with no symmetry. The shaken one ended no lower, to within 4 meV, so PBEsol then relaxed the other. Longer repeats and other packings weren't searched, so it needn't be the lowest form, and a real film might reconstruct or break up. PBEsol's relaxation has 0.1 eV of smearing, and k-points that span 40 Å or more. With those it also tried a start with parallel moments and one with mixed signs. As in the bulk, it was relaxed with moments, and the lowest state was kept. The other methods start from its moments. Each method's final run also started from larger moments, whose state is taken, with no further relaxation, if it's over 3 meV lower. Another magnetic order may be lower still.", "tests": "Our sums gave free electrons' exact conductance within 1% in one, two and three dimensions, but they can miscount at a node or a small gap, usually upwards, unless the mesh there is very fine. Several metals' bulk conductances are within about 1% of those that a second code, our DFT code, gave by another method, and CoSi's and CuAl2's within 3%. A finer mesh moved most tested bulks' by at most about 1%. In seven films, of Cu, Ru, Mo, NiAl, MoP, CoSi and NbAs, a cutoff of 600 eV, 5 Å more vacuum, denser k-points or a finer mesh for the bands moved r²SCAN's conductance by at most 1.1%, its excess energy by 0.4% and its work function by 0.03 eV (0.7%). ", "lab_check": "The conductance hasn't been checked against measurements. The work functions missed our check, on 24 clean faces of ten elements, in films of 1.5 nm or more, against Derry, Kern and Worth's recommended values (as arXiv:1902.07811 quotes them). On average r²SCAN's were 0.28 eV (5.9%) off, PBEsol's 0.20 eV (4.2%) and RPBE's 0.41 eV (8.7%), mostly too low, where our mark was 5%. Their changes between faces were 38 to 43% off, against a mark of 35%, though about 89% had the right sign.", "results": {"PBEsol": {"ballistic_conductance_along": {"[1-10]": {"in_quanta_of_2e2_over_h_per_nm_of_width": 12.9, "per_area_of_the_cross_section_per_fOhm_m2": 1.36, "the_bulk's_per_fOhm_m2": 1.66, "over_the_bulk's": 0.816, "quanta_with_the_chemical_potential_shifted_by_eV": {"-0.2": 13.9, "-0.1": 13.5, "+0.1": 12.1, "+0.2": 12.9}, "percent_in_the_up_spin": 40, "conductivity_over_the_bulk's_if_all_states_had_one_lifetime": 0.822}, "[001]": {"in_quanta_of_2e2_over_h_per_nm_of_width": 13.1, "per_area_of_the_cross_section_per_fOhm_m2": 1.38, "the_bulk's_per_fOhm_m2": 1.74, "over_the_bulk's": 0.792, "quanta_with_the_chemical_potential_shifted_by_eV": {"-0.2": 11.9, "-0.1": 12.4, "+0.1": 13.0, "+0.2": 14.1}, "percent_in_the_up_spin": 35, "conductivity_over_the_bulk's_if_all_states_had_one_lifetime": 0.768}}, "density_of_states_at_the_chemical_potential_per_eV_and_atom_of_the_conductor": 0.975, "the_bulk's_density_of_states": 1.17, "work_function_eV": 4.49, "excess_energy_eV_per_atom": 0.505, "excess_energy_per_nominal_surface_J_m2": 2.87, "moments_in_the_atoms'_spheres_muB": {"least": 1.55, "most": 1.81, "sum": 9.98}}, "r²SCAN": {"lengths_scaled_by": 1.0144, "ballistic_conductance_along": {"[1-10]": {"in_quanta_of_2e2_over_h_per_nm_of_width": 12.9, "per_area_of_the_cross_section_per_fOhm_m2": 1.34, "the_bulk's_per_fOhm_m2": 1.3, "over_the_bulk's": 1.03, "quanta_with_the_chemical_potential_shifted_by_eV": {"-0.2": 12.9, "-0.1": 12.4, "+0.1": 12.7, "+0.2": 12.7}, "percent_in_the_up_spin": 47, "conductivity_over_the_bulk's_if_all_states_had_one_lifetime": 0.944}, "[001]": {"in_quanta_of_2e2_over_h_per_nm_of_width": 11.5, "per_area_of_the_cross_section_per_fOhm_m2": 1.2, "the_bulk's_per_fOhm_m2": 1.26, "over_the_bulk's": 0.952, "quanta_with_the_chemical_potential_shifted_by_eV": {"-0.2": 10.4, "-0.1": 10.3, "+0.1": 12.0, "+0.2": 12.4}, "percent_in_the_up_spin": 43, "conductivity_over_the_bulk's_if_all_states_had_one_lifetime": 0.771}}, "density_of_states_at_the_chemical_potential_per_eV_and_atom_of_the_conductor": 0.922, "the_bulk's_density_of_states": 0.623, "work_function_eV": 4.53, "excess_energy_eV_per_atom": 0.494, "excess_energy_per_nominal_surface_J_m2": 2.72, "moments_in_the_atoms'_spheres_muB": {"least": 1.82, "most": 1.98, "sum": 11.38}}, "RPBE": {"lengths_scaled_by": 1.0254, "ballistic_conductance_along": {"[1-10]": {"in_quanta_of_2e2_over_h_per_nm_of_width": 12.6, "per_area_of_the_cross_section_per_fOhm_m2": 1.3, "the_bulk's_per_fOhm_m2": 1.59, "over_the_bulk's": 0.815, "quanta_with_the_chemical_potential_shifted_by_eV": {"-0.2": 13.4, "-0.1": 13.1, "+0.1": 11.9, "+0.2": 12.8}, "percent_in_the_up_spin": 41, "conductivity_over_the_bulk's_if_all_states_had_one_lifetime": 0.842}, "[001]": {"in_quanta_of_2e2_over_h_per_nm_of_width": 12.4, "per_area_of_the_cross_section_per_fOhm_m2": 1.28, "the_bulk's_per_fOhm_m2": 1.64, "over_the_bulk's": 0.777, "quanta_with_the_chemical_potential_shifted_by_eV": {"-0.2": 11.3, "-0.1": 11.8, "+0.1": 12.5, "+0.2": 13.8}, "percent_in_the_up_spin": 35, "conductivity_over_the_bulk's_if_all_states_had_one_lifetime": 0.747}}, "density_of_states_at_the_chemical_potential_per_eV_and_atom_of_the_conductor": 1.07, "the_bulk's_density_of_states": 1.24, "work_function_eV": 4.17, "excess_energy_eV_per_atom": 0.401, "excess_energy_per_nominal_surface_J_m2": 2.16, "moments_in_the_atoms'_spheres_muB": {"least": 1.65, "most": 1.86, "sum": 10.46}}}, "agreement_on_the_conductance_per_area": {"[1-10]": {"range_across_methods_as_percent_of_their_mean": 4, "it_is": "within 3% of the bulk's in at least one method"}, "[001]": {"range_across_methods_as_percent_of_their_mean": 14, "it_is": "below the bulk's in every method"}}, "inside_the_film": {"about": "In PBEsol. The shares of the conductance along [1-10] weigh each state by its projections on the atoms' spheres, which favour d orbitals.", "layers": 6, "spacings_of_the_top_layers_in_the_bulk_and_here_A": [[1.224, 1.054], [1.224, 1.278], [1.224, 1.213]], "percent_of_the_conductance_by_layer_from_the_top": [["Co", 16.9], ["Co", 16.2], ["Co", 16.9], ["Co", 16.9], ["Co", 16.2], ["Co", 16.9]]}, "structure_in_PBEsol": {"repeat_A": [[2.4482, 0.0, 0.0], [0.0, 3.4623, 0.0]], "currents'_directions": {"[1-10]": [1.0, 0.0, 0.0], "[001]": [0.0, 1.0, 0.0]}, "atoms_A": [["Co", 1.224, 1.731, 7.612], ["Co", 0.0, 0.0, 8.665], ["Co", 1.224, 1.731, 9.944], ["Co", 0.0, 0.0, 11.156], ["Co", 1.224, 1.731, 12.435], ["Co", 0.0, 0.0, 13.488]], "their_moments_muB": [1.81, 1.56, 1.64, 1.64, 1.56, 1.81]}, "run_times": ["PBEsol relaxation of a bulk crystal, in VASP, 2 runs (1 atoms): 10 to 25 s each on 16 vCPUs (AMD EPYC).", "PBEsol bands of a bulk crystal, in VASP (1 atoms): 62 s on 16 vCPUs (AMD EPYC).", "r²SCAN relaxation of a bulk crystal, in VASP, 2 runs (1 atoms): 33 to 88 s each on 16 vCPUs (AMD EPYC, Intel Xeon).", "r²SCAN bands of a bulk crystal, in VASP (1 atoms): 615 s on 16 vCPUs (Intel Xeon).", "RPBE relaxation of a bulk crystal, in VASP, 2 runs (1 atoms): 8 to 26 s each on 16 vCPUs (AMD EPYC, Intel Xeon).", "RPBE bands of a bulk crystal, in VASP (1 atoms): 93 s on 16 vCPUs (AMD EPYC).", "PBEsol relaxation of a film, in VASP, 3 runs (6 atoms): 166 to 425 s each on 16 vCPUs (AMD EPYC, Intel Xeon).", "PBEsol single point of a film, in VASP, 3 runs (6 atoms): 148 to 355 s each on 16 vCPUs (AMD EPYC, Intel Xeon).", "PBEsol bands of a film, in VASP (6 atoms): 4,819 s on 16 vCPUs (AMD EPYC).", "PBEsol single point of a bulk crystal, in VASP (1 atoms): 150 s on 16 vCPUs (AMD EPYC).", "r²SCAN bands of a film, in VASP (6 atoms): 6,322 s on 16 vCPUs (Intel Xeon).", "r²SCAN single point of a film, in VASP (6 atoms): 2,365 s on 16 vCPUs (AMD EPYC).", "r²SCAN single point of a bulk crystal, in VASP (1 atoms): 495 s on 16 vCPUs (Intel Xeon).", "RPBE bands of a film, in VASP (6 atoms): 1,927 s on 16 vCPUs (AMD EPYC).", "RPBE single point of a film, in VASP (6 atoms): 307 s on 16 vCPUs (AMD EPYC).", "RPBE single point of a bulk crystal, in VASP (1 atoms): 133 s on 16 vCPUs (AMD EPYC)."]}